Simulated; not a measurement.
{"formula": "Ag2Cr2PS6", "space_group": "C2/m", "property": "lattice thermal conductivity", "of": {"temperature_K": 300}, "method": {"name": "harmonic phonons by finite displacements in r²SCAN", "program": "Our DFT code for the forces and phonopy 4.13 for the interpolation, with our own scripts for the force constants and sums", "known_error": "In our tests of r²SCAN, 11 of 136 crystals with a measured structure had an imaginary mode, and in 7 crystals whose lowest mode was at 20i to 73i cm⁻¹, VASP's lay within 9 cm⁻¹ of it."}, "notes": ["Wavevectors q are in the reciprocal axes of the conventional cell.", "The remaining notes are on the crystal's structure and ground state.", "r²SCAN can choose the wrong magnetic order, or give one to a crystal that really has none."], "caution": "Some of these results are doubtful; see the notes after them.", "structure": {"cell": {"a": 6.021, "b": 10.37, "c": 6.864, "beta": 90.17}, "sites": [["Ag", "4g", 0, 0.1437, 0], ["Cr", "4h", 0, 0.337, 0.5], ["P", "2c", 0, 0, 0.5], ["S", "4i", 0.3233, 0, 0.6872], ["S", "8j", 0.1633, 0.1642, 0.3169]], "relaxed_in": "r²SCAN", "starting_structure": "a calculated one from the Alexandria database"}, "values": {"conductivity_W_per_m_K": null}, "ground_state": {"method": "r²SCAN", "program": "our DFT code", "energy_above_hull_meV_per_atom": 80, "magnetic_order": "antiferromagnetic"}, "notes_on_the_results": {"notes": ["No conductivity was calculated, since the Boltzmann equation needs every phonon to be real.", "There are imaginary modes at 6 of the 6 wavevectors that were calculated. The lowest calculated mode is 26i cm⁻¹ at q = (0, 0, 1/2). It has 85% of its kinetic energy on Ag. Ag moves furthest. So the crystal would distort at 0 K, unless zero-point motion prevents it. Heat can make such a structure stable, which harmonic phonons can't show.", "The remaining notes are on the crystal's structure and ground state.", "Without a U, the gap in r²SCAN of a compound with moments on an open d shell can be several times too narrow."]}, "run_times": {"this_property": ["Our DFT code, r²SCAN single point, 90 runs (spin-polarised): from 29 s (22 atoms, 128 k-points) to 5.2 min (44 atoms, 64 k-points) on 16 vCPUs, summing to 3.0 h.", "Our DFT code, PBEsol+U single point, 12 runs (22 atoms, spin-polarised): from 10 s (16 k-points, light settings) to 27 s (24 k-points) on 4 vCPUs (AMD EPYC), summing to 3.5 min.", "Our DFT code, PBEsol+U single point, 2 runs (22 atoms, spin-polarised): 17 s (96 k-points) and 21 s (128 k-points) on 16 vCPUs (AMD EPYC).", "Our DFT code, PBEsol+U search for the lowest filling of the orbitals, 2 runs (22 atoms, 9 k-points, spin-polarised, light settings): 6 to 7 s each on 4 vCPUs (AMD EPYC).", "Our DFT code, PBEsol+U relaxation, 2 runs (22 atoms, 50 k-points, spin-polarised): 13 s (2 steps) and 29 s (8 steps) on 16 vCPUs (AMD EPYC).", "Our DFT code, PBEsol+U single point with band energies, 3 runs (22 atoms, 96 k-points, spin-polarised): from 21 s (bands at 46 k-points) to 34 s (bands at 102 k-points) on 16 vCPUs (AMD EPYC), summing to 88 s.", "Our DFT code, PBEsol+U DFPT permittivity and Born charges with their ground state (22 atoms, 96 k-points, further k-points of its own for the field's response, spin-polarised): 6.4 min on 16 vCPUs (AMD EPYC).", "phonopy, phonon spectrum and thermal properties from given force constants (11 atoms): 4 s on 4 vCPUs (AMD EPYC).", "phonopy, phonon density of states from given force constants (11 atoms): 3 s on 4 vCPUs (AMD EPYC).", "Together these used 50 vCPU-hours."]}}